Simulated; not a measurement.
{"formula": "AlCrWO6", "space_group": "P-31c", "property": "band gap", "method": {"name": "HSE06, without phonons or spin–orbit coupling, but for the values that name the coupling", "program": "dft", "known_error": "In our tests on 44 magnetic insulators of 3d metals, HSE06 missed the measured gap, mostly an edge of absorption, by 0.7 eV on average, and was usually too wide."}, "notes": ["Whether the gap is direct is judged in the zone of the magnetic cell, which is twice as large as the crystal's primitive cell and folds its bands.", "Excitations within a partly filled d shell can absorb light far below this gap.", "That is with the moments along c, and is only an estimate, since a magnet's band edges may be other states in the two methods.", "The remaining notes are on the crystal's structure and ground state.", "r²SCAN+U can choose the wrong magnetic order, or give one to a crystal that really has none."], "values": {"band_gap_eV": 3.45, "gap_type": "indirect", "least_direct_gap_eV": 3.56, "band_gap_with_spin_orbit_eV": 3.41, "sizes_of_the_largest_moments_within_atomic_spheres_μB": {"Cr": 2.51}}, "structure": {"cell": {"a": 4.891, "c": 8.639}, "sites": [["Al", "2c", "1/3", "2/3", 0.25], ["Cr", "2b", 0, 0, 0], ["W", "2d", "2/3", "1/3", 0.25], ["O", "12i", 0.0027, 0.3442, 0.1313]], "relaxed_in": "r²SCAN+U (U = 1 eV on Cr and 3 eV on W)", "starting_structure": "a calculated one from the Alexandria database"}, "ground_state": {"method": "r²SCAN+U", "program": "dft", "energy_above_hull_meV_per_atom": 91, "band_gap_eV": 2.38, "band_gap_with_spin_orbit_eV": 2.33, "magnetic_order": "antiferromagnetic"}, "notes_on_the_results": {"notes": ["The gap with spin–orbit coupling is HSE06's, less the 0.04 eV that the coupling takes from the gap in r²SCAN+U on this structure."]}, "run_times": {"this_property": ["HSE06 single point with band energies (36 atoms, 24 k-points, bands at 8 k-points, spin-polarised): 1.9 min on 16 vCPUs (AMD EPYC)."]}}